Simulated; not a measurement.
{"formula": "In3GaAs4", "space_group": "P-43m", "property": "point defect", "of": {"defect": "As on In's site"}, "method": {"name": "HSE06 supercell at one k-point, with the atoms held where r²SCAN+rVV10 left them after a search in PBEsol, and corrected for its size", "program": "VASP 6.6.1, with our DFT code for the band gap and the permittivities, our DFT code for the step to the valence-band top, and pydefect 0.10.1 for the correction", "known_error": "This sort of defect wasn't checked systematically, but donors' levels deeper than 0.1 eV were 0.3 eV from measured ones on average, and anion vacancies' 0.5 eV. Any check of this hybrid's levels against measurement, here or in the notes, used r²SCAN's step from the supercell's highest filled level to the valence-band top. None was repeated with the hybrid's own step, which is used here. That step is calculated in our DFT code, and is taken to be the same in VASP."}, "notes": ["Only the nearest neighbours are listed, so longer bonds may be left out."], "caution": "Some of these results are doubtful; see the notes after them.", "structure": {"cell": {"a": 5.973}, "sites": [["In", "3c", 0, 0.5, 0.5], ["Ga", "1a", 0, 0, 0], ["As", "4e", 0.2395, 0.2395, 0.2395]], "relaxed_in": "r²SCAN+rVV10", "starting_structure": "an ordered model of a disordered alloy, made by putting other elements into a structure from the Materials Project or the Crystallography Open Database and relaxing it with the learned potential PET-OMat"}, "values": {"host_band_gap_eV": 0.58, "stable_charges": [2, 1, 0], "further_charges_may_be_stable": true, "transition_levels": [{"charges": "+2/+1", "above_valence_band_eV": 0.44, "below_conduction_band_eV": 0.14}, {"charges": "+1/0", "above_valence_band_eV": null, "below_conduction_band_eV": null}]}, "ground_state": {"method": "r²SCAN+rVV10", "program": "our DFT code", "energy_above_hull_meV_per_atom": 15, "magnetic_order": "none"}, "notes_on_the_results": {"notes": ["Charges from +2 to 0 were calculated, in a supercell of 48 atoms whose images lie 10.3 Å apart. There, at one mean-value k-point, away from Γ, VASP relaxed seven defect structures with PBEsol, and then, with r²SCAN+rVV10, the best at each charge that the defect held. A relaxation stops, often at its first step in the second functional, once it is predicted to gain under 4 meV more in the first or 8 meV in the second, and that gain is counted. One that runs out of steps may have up to 50 meV left. The size correction (after Kumagai and Oba) uses a static permittivity of 14.5, from our DFT code's perturbation theory with r²SCAN. That functional gives this crystal a direct gap of only 0.28 eV, so the permittivity is a rough one, from a coarse k-mesh that avoids the points of high symmetry.", "VASP then ran HSE06 on three of the defect's structures and on the perfect cell, with the atoms held. Those are the states that were stable in r²SCAN or might become so, and the hybrid hasn't tested any other charge. The valence-band top is the perfect cell's highest level, moved by HSE06's own step from its k-point to the true top, and the gap of 0.6 eV is HSE06's by our DFT code. The step from the perfect cell's highest filled level to the valence-band top is 0.61 eV, by two HSE06 runs in our DFT code on r²SCAN+rVV10's structures: the perfect supercell at its one k-point, and the crystal's own cell on a k-mesh. Having only one k-point shifts that level, usually downwards through the exact exchange, and counting the step from it cancels that error.", "As the Fermi level rises through the gap, the defect's charge goes from +2 to +1, then 0. (+2/+1) lies 0.44 eV above the valence-band top and 0.14 eV below the conduction-band bottom. (+1/0) isn't settled: at a charge of 0, a further electron may well be held like the one before it, but this method can't show by how much. It isn't known whether the defect can turn negative.", "Counting from the valence-band top, the study from r²SCAN+rVV10's energies, in the same gap, has (+2/+1) at 0.32 eV; (+1/0) not settled.", "At a charge of +2, it has 4 As at 2.49 Å, where In had 4 As at 2.62 Å. At a charge of +1, with one unpaired electron and 76% of the atoms' spin on five As, it has 4 As at 2.55 Å, where In had 4 As at 2.62 Å.", "These further numbers aren't settled. By HSE06's own states, at +2, +1 and 0, (+1/0) lies 0.18 eV inside the conduction band.", "The remaining notes are on the crystal's structure and ground state.", "In r²SCAN+rVV10, a gap as narrow as this crystal's is often half the real one, or less."]}, "run_times": {"this_property": ["Our DFT code, r²SCAN single point, 2 runs (8 atoms): 9 s (54 k-points) and 15 s (256 k-points) on 4 vCPUs (Intel Xeon).", "Our DFT code, r²SCAN single point with band energies, 4 runs (8 atoms): from 9 s (5×5×5 k-mesh, bands at 4 k-points) to 16 s (108 k-points, bands at 51 k-points) on 4 vCPUs, summing to 47 s.", "Our DFT code, HSE06 single point with band energies, 2 runs (8 atoms, 5×5×5 k-mesh): 37 s (bands at 1 k-point) and 44 s (bands at 3 k-points) on 16 vCPUs (AMD EPYC).", "Our DFT code, r²SCAN DFPT permittivity and Born charges with their ground state (8 atoms, 54 k-points): 3.3 min on 4 vCPUs (Intel Xeon).", "Our DFT code, r²SCAN DFPT Γ-point phonons with their ground state (8 atoms, 54 k-points): 17 min on 4 vCPUs (Intel Xeon).", "pydefect, finite-size charge corrections, 7 runs: 2 to 3 s each on 4 vCPUs (Intel Xeon), summing to 17 s.", "Our DFT code, HSE06 single point of the perfect supercell for the step to the valence-band top (48 atoms, 1 k-point): 11 s on 16 vCPUs (Intel Xeon).", "Our DFT code, HSE06 single point with band edges for the step to the valence-band top (8 atoms, 125 k-points): 9 s on 16 vCPUs (Intel Xeon).", "Its runs, timed or not, include those on the perfect crystal, and the semilocal search for the defect's structures."]}}